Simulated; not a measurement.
{"formula": "Ce3MnBi5", "space_group": "P6_3/mcm", "property": "orbital make-up of the electronic states", "method": {"name": "r²SCAN+rVV10, with Löwdin's projections of the states", "program": "our DFT code", "known_error": "In our tests on 61 crystals, our DFT code and VASP agreed within 0.05 eV on a centre and 1 point on a share nine times in ten, but another choice of orbitals often changes a share by 10 to 60% of itself, and typically moves a centre by 0.1 eV, or by 0.3 for an early metal's d and 0.7 for a metal's p."}, "notes": ["Our DFT code projects the states on free atoms' orbitals, made orthogonal by Löwdin's method, and our own script averages over energy, so counts and shares are approximate.", "A shell's centre is the mean energy of the middle 80% of its filled states, over all its element's atoms, and its marks are the means around their 10% and 90% points. Its count includes its share of the bonds, so a formally empty shell has one too.", "Energies are from the Fermi level, and states are counted down to −12 eV, or −17 for Ce 5d, Bi 6s and Bi 6p. A shell may have gaps between its marks, so its centre is a mean and needn't be a level. Weight in a distant band can pull a mark far out, and the centre too.", "Densities of states are of both spins, and are converged to about 5%, except beside narrow peaks and in dips. Those at the Fermi level are averaged over about 0.1 eV, so beside a steep edge they take in its tail.", "The rest of the states lies in shells that aren't named, such as most elements' outer s, or in no orbital, as between the atoms. Most metals' empty p shells aren't projected on, so their neighbours' counts and shares take in part of that weight.", "The d shell of Ce is wide enough to take in part of the neighbours' states, so its weight in the filled states and at the Fermi level can be too high.", "These states are calculated without spin–orbit coupling, which would split Bi 6p and Ce 4f.", "The remaining notes are on the crystal's structure and ground state.", "r²SCAN leaves the 4f electron of trivalent Ce at the Fermi level, which can make an insulator a metal. A partly filled 4f shell has several states in r²SCAN, and a calculation can end in one that is up to 0.1 eV per atom above the lowest.", "r²SCAN+rVV10 can give a metal moments that are too large, or that the real one lacks, and can choose the wrong order."], "structure": {"cell": {"a": 9.625, "c": 6.433}, "sites": [["Ce", "6g", 0.3799, 0, 0.25], ["Mn", "2b", 0, 0, 0], ["Bi", "4d", "1/3", "2/3", 0], ["Bi", "6g", 0.7431, 0, 0.25]], "relaxed_in": "r²SCAN+rVV10", "starting_structure": "a measured one from the Crystallography Open Database"}, "values": {"filled_shells": {"Ce 5d": {"electrons_per_atom": 2.2, "centre_eV": null, "lower_mark_eV": null, "upper_mark_eV": -0.6}, "Ce 4f": {"electrons_per_atom": 1.2, "centre_eV": -0.41, "lower_mark_eV": -1.4, "upper_mark_eV": -0.1}, "Mn 3d": {"electrons_per_atom": 5.5, "centre_eV": -3.41, "lower_mark_eV": -4.2, "upper_mark_eV": -1.5}, "Bi 6s": {"electrons_per_atom": 1.7, "centre_eV": -10.76, "lower_mark_eV": -11.6, "upper_mark_eV": -8.2}, "Bi 6p": {"electrons_per_atom": 3.5, "centre_eV": -2.34, "lower_mark_eV": -4.2, "upper_mark_eV": -0.6}}, "states_at_the_fermi_level_per_eV_per_atom": 0.65, "mean_states_per_eV_per_atom_in_ranges_from_the_fermi_level": {"−1.5 to 0 eV": 0.89, "−0.3 to 0 eV": 0.96, "0 to 0.3 eV": 0.62, "0 to 1.5 eV": 2.1}, "shares_at_the_fermi_level_percent": {"Ce 4f": 42, "Bi 6p": 36, "Ce 5d": 14, "Mn 3d": 4, "Bi 6s": 1, "the rest": 3}, "states_at_the_fermi_level_per_eV_per_atom_of_its_element": {"Ce 5d": 0.28, "Ce 4f": 0.83, "Mn 3d": 0.21, "Bi 6s": 0.016, "Bi 6p": 0.42}}, "ground_state": {"method": "r²SCAN+rVV10", "program": "our DFT code", "energy_above_hull_meV_per_atom": 25, "magnetic_order": "ferromagnetic"}, "notes_on_the_results": {"notes": ["Part of Ce 5d lies far down, among the s bands, which pull its lower mark down to −8.6 eV, and can pull its centre too, which comes out at −2.45 eV, so neither is given as a value.", "Within 1.5 eV of the Fermi level the density of states, per eV and atom and averaged over about 0.1 eV, is highest (6.69) at the upper end of that range. Within 1.5 eV of the Fermi level it is lowest (0.53) at +0.35 eV."]}, "run_times": {"this_property": ["Our DFT code, r²SCAN+rVV10 single point with density of states (18 atoms, 150 k-points, 640-point k-mesh for the density of states, spin-polarised): 2.5 min on 16 vCPUs (AMD EPYC)."]}}